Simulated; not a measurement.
{"formula": "NaBaBO3", "space_group": "C2/m", "property": "electronic permittivity and Born charges", "method": {"name": "HSE06 perturbation theory, with the ions held, on the structure from r²SCAN", "program": "dft", "known_error": "In our tests of HSE06 on 19 crystals without moments, the electronic permittivity was typically 2% from the measured one, and at worst 35% too low."}, "notes": ["The indices and the reflectance, at normal incidence, hold well below the gap and above the vibrations, and the polarisability is by Clausius and Mossotti's relation. A single permittivity is a mean over directions, and the single index and the reflectance follow from the mean electronic permittivity. The principal indices are listed lowest first, and the birefringence is their spread.", "Tensors have x along a and y in the plane of a and b, and a Born tensor is that of the atom at its site's listed position, with a row for each direction of the field. An element's sites are numbered in the structure's order.", "The structure's stability wasn't tested in HSE06.", "The remaining notes are on the crystal's structure and ground state.", "The gap in r²SCAN is typically 20 to 30% too narrow, by our tests."], "structure": {"cell": {"a": 9.569, "b": 5.561, "c": 6.155, "beta": 99.03}, "sites": [["Na", "2a", 0, 0, 0], ["Na", "2c", 0, 0, 0.5], ["Ba", "4i", 0.3336, 0, 0.2571], ["B", "4i", 0.332, 0, 0.7485], ["O", "4i", 0.2016, 0, 0.8198], ["O", "8j", 0.1024, 0.2857, 0.2896]], "relaxed_in": "r²SCAN", "starting_structure": "a measured one from the Crystallography Open Database"}, "values": {"electronic_permittivity": 2.87, "refractive_index": 1.69, "principal_refractive_indices": [1.662, 1.709, 1.711], "birefringence": 0.049, "reflectance_below_the_gap": 0.066, "electronic_polarisability_Å3_per_formula_unit": 7.42, "electronic_permittivity_tensor": [[2.9, 0, -0.05], [0, 2.93, 0], [-0.05, 0, 2.78]], "born_charges_e": [{"site": "Na1", "mean": 1.16, "tensor": [[1.23, 0, 0.03], [0, 1.14, 0], [0.01, 0, 1.1]]}, {"site": "Na2", "mean": 1.15, "tensor": [[1.17, 0, 0.02], [0, 1.23, 0], [0.01, 0, 1.06]]}, {"site": "Ba", "mean": 2.62, "tensor": [[2.69, 0, 0.07], [0, 2.67, 0], [0.12, 0, 2.5]]}, {"site": "B", "mean": 1.66, "tensor": [[2.09, 0, -0.66], [0, 2.26, 0], [-0.84, 0, 0.63]]}, {"site": "O1", "mean": -1.82, "tensor": [[-2.08, 0, 0.3], [0, -1.82, 0], [0.36, 0, -1.56]]}, {"site": "O2", "mean": -1.81, "tensor": [[-1.95, -0.1, 0.13], [-0.08, -2.15, 0.1], [0.17, 0.09, -1.33]]}]}, "ground_state": {"method": "r²SCAN", "program": "dft", "energy_above_hull_meV_per_atom": 0, "magnetic_order": "none"}, "run_times": {"this_property": ["HSE06 single point (12 atoms, 18 k-points): 7 s on 16 vCPUs (AMD EPYC).", "HSE06 DFPT permittivity and Born charges with their ground state (12 atoms, 18 k-points, further k-points of its own for the field's response): 31 s on 16 vCPUs (AMD EPYC).", "Together these used 10 vCPU-minutes."]}}